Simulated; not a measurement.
{"step": "SiHCH2CHCH2* → CH2CHCH2* + SiH*", "face": "CoSi(100)", "about": "Part of a network of reactions for the thermal atomic layer deposition of CoSi on itself. The slab was cut from the crystal at rev-vdW-DF2's lattice (a = 4.419 Å), and is 7.5 Å thick, with its lowest 50% of atoms held and Co and Si outermost. In rev-vdW-DF2 it had the lowest surface energy, by only 1 to 3%, of 29 endings of 6 low-index faces that aren't polar, each in its smallest cell, at chemical potentials midway between those of the film's equilibria with its two neighbouring solids. In rev-vdW-DF2's tests of this slab with Cl, CO and an adatom, a finer k-mesh than the energies' moved an energy of adsorption by up to 0.008 eV (0.5%), a wider cell (where the site was the same) by 0.005 eV (0.3%), and more held layers by 0.01 eV (0.7%), where the percentages are of those energies' mean size. The clean slab has no moment in rev-vdW-DF2, but r²SCAN+rVV10 has a magnetic state that is 20 meV an atom lower, which isn't used.", "method": "Plane-wave PAW DFT in our DFT code. rev-vdW-DF2 made the structures and vibrations, from starts that learned potentials proposed, and r²SCAN+rVV10, optB88-vdW and RPBE are single points on those structures. optB88-vdW is close kin to rev-vdW-DF2, so their agreement shows little, and RPBE has no dispersion, so it binds large fragments too weakly. A star marks what is adsorbed. Each fragment is alone in its cell on a clean face, where a film that grows is crowded and rough. Energies are electronic, with no zero-point energy unless they say so. The slab is Co48Si48, with its lowest 48 atoms held, in a cell of 1.17 nm² by 25 Å, with a dipole correction. Its k-mesh is 2×2 shifted for structures and 3×3 for energies, which are extrapolated from a Gaussian smearing of 0.2 eV. Each energy had a search for lower electronic states. rev-vdW-DF2's also tested for a magnet, and the other methods have spin only where it found one. Wavenumbers are with the slab held still, so by the reduced mass the stretch of a bond to one of its atoms is too low, by up to about half where that atom is much the lighter. Reactants and products are each at their lowest found, and apart, from runs that aren't among those timed here. Atoms count as bonded within 1.22 times the sum of their covalent radii plus 0.1 Å, and hollows of different stacking aren't told apart.", "search": "The learned potential PET-MAD began 18 scans and 40 guesses with the bonds half made, and refined the lowest, which it also tried at 24 other places. Another learned potential climbed from 32 copies of the lowest tops. DFT tried 2 of the lowest paths, and a lower one may exist. Moves between sites and conformers are taken to be faster than the step. One calculator jumped between all these structures, which is the likely cause of any warning on its trajectory's energy.", "known_errors": ["Against 15 barriers of small molecules on Ru, Rh, Ir and NiAl, derived from measurements (three are those of functionals that match molecular beams, one of them RPBE), the mean absolute error was 0.41 eV (46% of the mean size) in rev-vdW-DF2, 0.50 (55%) in r²SCAN+rVV10, 0.35 (39%) in optB88-vdW and 0.16 (18%) in RPBE. On average rev-vdW-DF2 put the 7 from the gas 0.56 eV (77%) too low, the 5 splittings on the surface 0.29 eV (31%) too low and the 3 recombinations 0.28 eV (22%) too high. In rev-vdW-DF2, 29 differences between them of over 0.2 eV (0.87 on average) were 58% off, and 86% had the right sign. So rev-vdW-DF2 missed our pass mark (0.2 eV and 25%, with differences under 50% off and 85% right in sign). RPBE met it. Trends between faces are barely tested. No measured case had a halogen, a precursor or a large ligand, or was on Mo or a silicide.", "A random 162 steps were searched again on PET-MAD alone, about three times as hard and from another seed. In rev-vdW-DF2 its top was over 0.1 eV lower (about 14% of a typical barrier) in 24, and that much higher in 11. Only 10 of the lower ones were converged saddles that lead to the products, and those were at most 0.5 eV lower.", "As a test of the program alone, VASP made r²SCAN+rVV10 single points on the same structures for 1099 steps of smaller fragments without spin. Its barriers differed from our DFT code's by a mean 0.004 eV (0.6% of their mean size), and by at most 0.03."], "outcome": "The top is a saddle that was converged on DFT's forces, with a negative curvature along its mode. DFT relaxations from its two sides gave the structures before and after it. Those could stop at 0.05 eV/Å, so either may be a shelf and no true minimum.", "top_above_the_reactants_eV": {"rev-vdW-DF2": 1.02, "r²SCAN+rVV10": 1.0, "optB88-vdW": 1.01, "RPBE": 1.11, "range": "0.11 eV, 11% of their mean size (0.02 eV without RPBE)"}, "reaction_energy_eV": {"rev-vdW-DF2": 0.33, "r²SCAN+rVV10": 0.37, "optB88-vdW": 0.29, "RPBE": 0.32, "range": "0.08 eV, 24% of their mean size (0.08 eV without RPBE)", "signs": "agree"}, "rates": {"about": "By transition-state theory, at kT/h over the highest in free energy of the top and the two sides, with no tunnelling, diffusion or count of equivalent paths. Where two fragments meet, a constant is per site, and is to be multiplied by both coverages. The adsorbate's atoms vibrate harmonically on a rigid slab, with imaginary modes and those under 50 cm⁻¹ raised to that, which understates the entropy of what is loosely bound.", "°C": [200, 300, 400], "forward": {"rev-vdW-DF2_zero_point_change_to_the_top_eV": -0.02, "rev-vdW-DF2_prefactor_over_the_top_at_300_°C_per_s": "4.2e+12", "log10_rate_constant_per_s": {"rev-vdW-DF2": [1.9, 3.8, 5.1], "r²SCAN+rVV10": [2.1, 4.0, 5.3], "optB88-vdW": [2.0, 3.9, 5.2], "RPBE": [0.9, 3.0, 4.5], "range": [1.2, 1.0, 0.8], "range_without_RPBE": [0.2, 0.2, 0.2]}}, "backward": {"rev-vdW-DF2_zero_point_change_to_the_top_eV": 0.02, "rev-vdW-DF2_prefactor_over_the_top_at_300_°C_per_s": "1.3e+12", "log10_rate_constant_per_s": {"rev-vdW-DF2": [4.6, 5.9, 6.8], "r²SCAN+rVV10": [5.3, 6.5, 7.3], "optB88-vdW": [4.2, 5.6, 6.6], "RPBE": [3.5, 5.0, 6.0], "range": [1.8, 1.5, 1.3], "range_without_RPBE": [1.1, 0.9, 0.7]}}}, "in_rev-vdW-DF2": {"apart": {"SiHCH2CHCH2*": "C to 1 Co (×2); Si to 2 Co and 3 Si; H to 1 Co", "CH2CHCH2*": "C to 1 Si; C to 1 Co (×2)", "SiH*": "Si to 2 Co and 2 Si; H to 1 Co"}, "along_the_path": {"before": {"eV_against_the_top_on_the_structures_mesh": -0.89, "parting_C6–Si9_Å": 1.91, "bonded": "C to 1 Co (×2); Si to 2 Co and 3 Si"}, "top": {"eV_against_the_top_on_the_structures_mesh": 0.0, "parting_C6–Si9_Å": 2.28, "bonded": "C to 1 Co (×2); C to 1 Si; Si to 2 Co and 2 Si"}, "after": {"eV_against_the_top_on_the_structures_mesh": -0.54, "parting_C6–Si9_Å": 3.73, "bonded": "C to 1 Co (×2); C to 1 Si; Si to 3 Co and 2 Si"}}, "at_the_top": {"bonds_to_the_slab_Å": {"C1–Co(s)": [2.08], "C4–Co(s)": [2.12], "C6–Si(s)": [2.1], "Si9–Co(s)": [2.14, 2.35], "Si9–Si(s)": [2.37, 2.78]}, "own_bonds_Å": {"C1–C4": 1.4, "C4–C6": 1.5, "C6–Si9": 2.28, "Si9–H10": 1.5}, "bader_charge_e": -0.23, "bader_charges_e": {"C1": -0.14, "C4": -0.11, "C6": -0.66, "Si9": 1.11}, "work_function_eV": {"clean": 4.79, "with_it": 4.35}, "d_band_centre_of_the_bonded_atoms_when_clean_eV": -1.15, "largest_move_of_a_slab_atom_Å": 0.14, "wavenumbers_cm-1": "177i 122 156 181 238 301 355 374 416 450 502 547 704 725 866 891 902 984 1045 1129 1206 1357 1363 1473 2091 2875 2957 3019 3020 3105", "structure_Å": "C1 0.00 0.00 2.04; H2 -0.66 0.82 2.33; H3 1.06 0.19 2.21; C4 -0.49 -1.31 2.01; H5 -1.55 -1.48 2.25; C6 0.41 -2.51 2.12; H7 1.02 -2.53 3.05; H8 -0.14 -3.47 2.17; Si9 2.53 -2.19 1.35; H10 2.97 -1.42 2.56; Co(s) -0.34 -0.52 0.06; Si(s) 0.63 -2.75 0.05; Co(s) 2.21 -1.21 -0.76; Si(s) 4.43 -2.11 -0.67; Co(s) 2.96 -3.73 -0.08"}}, "run_times": ["a search for a fragment's poses with the learned potential PET-MAD (106 atoms): 638 s on 16 vCPUs (AMD EPYC).", "a search for a step's saddles with the learned potential PET-MAD (106 atoms): 1,748 s on 16 vCPUs (AMD EPYC).", "rev-vdW-DF2 search for a saddle and its ends in our DFT code, with the learned potential PET-MAD choosing the steps (106 atoms): 1,050 s on 16 vCPUs (AMD EPYC).", "rev-vdW-DF2 relaxation of a slab in our DFT code (96 atoms): 26 s on 16 vCPUs (AMD EPYC).", "rev-vdW-DF2 single point on a slab in our DFT code, with a search for lower electronic states, 3 runs (96 to 106 atoms): 18 to 716 s each on 16 vCPUs (AMD EPYC).", "r²SCAN+rVV10 single point on a slab in our DFT code, with a search for lower electronic states, 2 runs (96 to 106 atoms): 173 to 203 s each on 16 vCPUs (AMD EPYC).", "optB88-vdW single point on a slab in our DFT code, with a search for lower electronic states, 2 runs (96 to 106 atoms): 42 to 84 s each on 16 vCPUs (AMD EPYC).", "RPBE single point on a slab in our DFT code, with a search for lower electronic states, 2 runs (96 to 106 atoms): 36 to 70 s each on 16 vCPUs (AMD EPYC).", "searches for saddles and their ends with a learned potential, and not DFT (106 atoms): 18 s on one shared H100.", "rev-vdW-DF2 force constants of an adsorbate by finite differences in our DFT code, 2 runs (106 atoms): 750 to 856 s each on 16 vCPUs (AMD EPYC)."]}